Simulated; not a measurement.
{"formula": "KNd2NbO6", "space_group": "C2/m", "property": "lattice thermal conductivity", "of": {"temperature_K": 600}, "method": {"name": "the phonons' Boltzmann equation with three-phonon, four-phonon and isotope scattering, and wave-like tunnelling between branches, on forces from r²SCAN", "program": "Our DFT code, phono3py 4.13 and FourPhonon 1.3, with our own scripts for the force constants", "known_error": "In our test of r²SCAN near 300 K on 7 crystals with such strongly damped phonons, it was typically a factor of 1.4 from the measured value, and mostly too low."}, "notes": ["The crystal is taken as perfectly ordered, and any mixing of its elements on one kind of site, as in a solid solution, would usually lower the conductivity, and greatly if their masses differ widely.", "The conductivity is a mean over directions, for the perfect lattice as it is at 0 K, whether or not that survives to this temperature.", "The force constants were fitted to the forces in 70 randomly displaced supercells, with Born charges found by perturbation theory in our DFT code with r²SCAN.", "The strongest bonds set the cubic forces' share, which says little of a loosely held atom.", "The carriers' medians are weighted by the heat that each mode carries, and that of the free path needn't be the product of the other two. These medians follow whichever modes still carry the heat, so more scattering can raise them.", "Branches are counted from the lowest at each wavevector.", "The phonons' mesh has 270 wavevectors, and a listed mode's share of the heat is that of all its equivalent wavevectors together. The modes nearest Γ also stand for the longer waves that the mesh misses, so their shares, and those of the lowest frequencies, depend on the mesh.", "Tunnelling between branches is in the conductivity, and is left out of the shares of the heat and of the medians.", "The 4f levels of Nd, which scatter phonons and hold heat in a real crystal, are left out.", "An element's sites are numbered in the order in which the structure lists them.", "Wavevectors q are in the reciprocal axes of the conventional cell.", "Our tests of these vibrations against measurement had no crystal with a partly filled 4f shell in the core.", "The remaining notes are on the crystal's structure and ground state.", "Nd is calculated as trivalent, with its 4f electrons held in the core, so their moment and levels are left out. Its PAW file is pslibrary's, regenerated with an added f projector that was set by agreement with VASP.", "The gap in r²SCAN is usually too narrow, but the 4f levels that are left out, above all Pr's and Tb's, can really lie inside a wide gap, and make the real one narrower still."], "caution": "Some of these results are doubtful; see the notes after them.", "values": {"conductivity_W_per_m_K": 2.4, "conductivity_by_axis_W_per_m_K": {"a": 2.3, "b": 2.8, "c": 2.0}, "isotopically_pure_conductivity_W_per_m_K": 2.4, "conductivity_in_100_nm_grains_W_per_m_K": 2.0, "conductivity_by_axis_within_one_100_nm_grain_W_per_m_K": {"a": 2.0, "b": 2.3, "c": 1.7}, "frequency_below_which_heat_is_carried_in_100_nm_grains_cm-1": {"50%": 60, "90%": 320}, "percent_of_heat_by_the_lowest_three_branches_in_100_nm_grains": 71, "lattice_thermal_diffusivity_mm2_per_s": 0.92, "isochoric_heat_capacity_MJ_per_m3_K": 2.57, "heat_carriers": {"median_free_path_nm": 16, "median_speed_km_per_s": 2.7, "median_lifetime_ps": 5.1, "percent_of_heat_capacity_that_carries_half_the_heat": 0.58}, "frequency_below_which_heat_is_carried_cm-1": {"50%": 55, "90%": 211}, "percent_of_heat_by_frequency_cm-1": {"0 to 50": 42, "50 to 100": 38, "100 to 150": 6, "150 to 200": 3, "200 to 250": 2, "250 to 300": 1, "300 to 350": 1, "350 to 400": 1, "400 to 450": 1, "over 450": 5}, "percent_of_heat_by_branch": {"1": 25, "2": 30, "3": 21, "4": 2, "5": 2, "6": 1, "7 to 60": 18}, "modes_that_carry_the_most_heat": [{"branch": 3, "at": "q = (0, 1/9, 0)", "equivalent_wavevectors": 2, "frequency_cm-1": 40, "speed_km_per_s": 6.1, "lifetime_ps": 15, "percent_of_heat": 4.4}, {"branch": 2, "at": "q = (1/3, 1/9, 0)", "equivalent_wavevectors": 4, "frequency_cm-1": 41, "speed_km_per_s": 3.8, "lifetime_ps": 14, "percent_of_heat": 3.7}, {"branch": 1, "at": "q = (0, 0, 1/5)", "equivalent_wavevectors": 2, "frequency_cm-1": 22, "speed_km_per_s": 2.6, "lifetime_ps": 50, "percent_of_heat": 3.5}, {"branch": 3, "at": "q = (1/3, 0, 0)", "equivalent_wavevectors": 2, "frequency_cm-1": 55, "speed_km_per_s": 5.5, "lifetime_ps": 7.2, "percent_of_heat": 2.6}, {"branch": 3, "at": "q = (0, 1/9, 1/5)", "equivalent_wavevectors": 4, "frequency_cm-1": 55, "speed_km_per_s": 5.1, "lifetime_ps": 5.6, "percent_of_heat": 2.5}, {"branch": 2, "at": "q = (0, 1/9, 1/5)", "equivalent_wavevectors": 4, "frequency_cm-1": 34, "speed_km_per_s": 3.2, "lifetime_ps": 14, "percent_of_heat": 2.4}, {"branch": 3, "at": "q = (0, 0, 1/5)", "equivalent_wavevectors": 2, "frequency_cm-1": 43, "speed_km_per_s": 5.2, "lifetime_ps": 8.5, "percent_of_heat": 2.4}, {"branch": 2, "at": "q = (1/3, 1/9, −1/5)", "equivalent_wavevectors": 4, "frequency_cm-1": 43, "speed_km_per_s": 3.4, "lifetime_ps": 10, "percent_of_heat": 2.3}], "heat_capacity_weighted_anharmonic_linewidth_percent_of_frequency": 5.4, "cubic_forces_at_classical_thermal_displacements_percent_of_harmonic": 21, "four_phonon_percent_of_heat_carrying_phonons_scattering": 8, "tunnelling_percent_of_conductivity": 26}, "structure": {"cell": {"a": 12.594, "b": 5.717, "c": 8.751, "beta": 105.9}, "sites": [["K", "4i", 0.1151, 0, 0.4794], ["Nd", "4i", 0.1296, 0, 0.9293], ["Nd", "4i", 0.4111, 0, 0.7958], ["Nb", "4i", 0.3415, 0, 0.298], ["O", "4g", 0, 0.2507, 0], ["O", "4i", 0.325, 0, 0.5], ["O", "8j", 0.0483, 0.2676, 0.7071], ["O", "8j", 0.2359, 0.2331, 0.168]], "relaxed_in": "r²SCAN", "starting_structure": "a calculated one from the Materials Project"}, "ground_state": {"method": "r²SCAN", "program": "our DFT code", "energy_above_hull_meV_per_atom": 0, "magnetic_order_without_4f_moments": "none"}, "notes_on_the_results": {"notes": ["The conductivity would be 7% higher without four-phonon scattering, and unchanged in the relaxation-time approximation.", "Our own correction for the longest sound waves, which phono3py's mesh samples poorly, gives 13% of the conductivity.", "The grains' walls are taken to scatter every phonon. The conductivity in grains includes 0.61 W/(m K) of tunnelling, which was calculated again with the walls' scattering added to the modes' widths. The values by axis within one grain include tunnelling.", "Tunnelling isn't calculated again for the mean values without four-phonon scattering and with one isotope of each element, but is held at 0.61 W/(m K).", "By the fitted force constants, the lowest optical mode at Γ is 96 cm⁻¹, moving the atoms mostly along b, with 37% of its kinetic energy on Nb, 35% on Nd (33% on Nd1) and 19% on O; and the lowest mode of the waves that double the cell, at q = (0, 0, 1/2), is 41 cm⁻¹, moving the atoms mostly along a, with 70% of its kinetic energy on Nd (40% on Nd1 and 30% on Nd2), 15% on O and 14% on Nb. A mode can be low because its atoms are heavy, so these shares needn't show which atom is held most loosely.", "At 600 K its phonons are strongly damped. Heat then also shifts their frequencies, which is left out, and can change the value by a third or more.", "A separate calculation of its harmonic spectrum, by frozen waves, found no imaginary mode at its own wavevectors."]}, "run_times": {"this_property": ["Drawing of randomly displaced supercells: 2 s on 4 vCPUs (AMD EPYC).", "Our DFT code, r²SCAN single point, 72 runs: from 7 s (60 atoms, 6 k-points) to 31 s (100 atoms, 6 k-points) on 16 vCPUs (AMD EPYC), summing to 19 min.", "Our DFT code, r²SCAN single point, 2 runs (60 atoms, 4 k-points): 21 s each on 4 vCPUs (AMD EPYC).", "Our DFT code, r²SCAN DFPT permittivity and Born charges with their ground state (20 atoms, 30 k-points): 2.1 min on 16 vCPUs (AMD EPYC).", "phono3py and FourPhonon, phonon Boltzmann transport with three-phonon scattering and randomly sampled four-phonon processes, after a fit of force constants to given forces (20 atoms, 270 three-phonon q-points): 7.5 min on 16 vCPUs (AMD EPYC).", "Together these used 7.7 vCPU-hours."]}}